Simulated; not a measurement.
{"formula": "SrPbF4", "space_group": "P4/mmm", "property": "orbital make-up of the electronic states", "method": {"name": "r²SCAN, with Löwdin's projections of the states", "program": "our DFT code", "known_error": "In our tests on 61 crystals, our DFT code and VASP agreed within 0.05 eV on a centre and 1 point on a share nine times in ten, but another choice of orbitals often changes a share by 10 to 60% of itself, and typically moves a centre by 0.1 eV, or by 0.3 for an early metal's d and 0.7 for a metal's p."}, "notes": ["Our DFT code projects the states on free atoms' orbitals, made orthogonal by Löwdin's method, and our own script averages over energy, so counts and shares are approximate.", "A shell's centre is the mean energy of the middle 80% of its filled states, over all its element's atoms, and its marks are the means around their 10% and 90% points. Its count includes its share of the bonds, so a formally empty shell has one too.", "What a shell has below the lowest energy that is counted, as in the 2s bands of N, O and F, is left out, so its count can be short.", "Energies are from the valence-band top, and states are counted down to −12 eV, or −17 for Pb 6s. A shell may have gaps between its marks, so its centre is a mean and needn't be a level. Weight in a distant band can pull a mark far out, and the centre too.", "The shares of the highest filled and the lowest empty state are means over any states that are degenerate with them. Those within 0.3 eV can differ, since a flatter band nearby can outweigh that state.", "The rest of the states lies in shells that aren't named, such as most elements' outer s, or in no orbital, as between the atoms. Most metals' empty p shells aren't projected on, so their neighbours' counts and shares take in part of that weight.", "The empty d shell of Sr is projected on for the shares, and not for the counts.", "The d shell of Sr is wide enough to take in part of the neighbours' states, so its weight in the filled states can be too high.", "These states are calculated without spin–orbit coupling, which would split Pb 6p.", "The remaining notes are on the crystal's structure and ground state.", "Without spin–orbit coupling, the gap in r²SCAN of a halide of Tl or Pb is typically about 10% too narrow.", "With spin–orbit coupling a gap in r²SCAN is usually too narrow, so it needn't be nearer the real one than the gap without."], "values": {"filled_shells": {"Pb 6s": {"electrons_per_atom": 1.9, "centre_eV": -4.3, "lower_mark_eV": -6.3, "upper_mark_eV": -0.2}, "Pb 6p": {"electrons_per_atom": 0.7, "centre_eV": -3.28, "lower_mark_eV": -3.7, "upper_mark_eV": -2.6}, "F 2p": {"electrons_per_atom": 5.7, "centre_eV": -2.48, "lower_mark_eV": -3.5, "upper_mark_eV": -1.5}}, "shares_within_0.3_eV_of_the_valence_band_top_percent": {"F 2p": 63, "Pb 6s": 35, "Sr 4d": 1, "the rest": 1}, "shares_within_0.3_eV_of_the_conduction_band_bottom_percent": {"Pb 6p": 64, "Sr 4d": 8, "F 2p": 2, "the rest": 25}, "shares_of_the_highest_filled_state_percent": {"F 2p": 59, "Pb 6s": 40, "the rest": 1}, "shares_of_the_lowest_empty_state_percent": {"Pb 6p": 64, "Sr 4d": 9, "F 2p": 1, "the rest": 26}}, "structure": {"cell": {"a": 4.138, "c": 5.864}, "sites": [["Sr", "1a", 0, 0, 0], ["Pb", "1d", 0.5, 0.5, 0.5], ["F", "4i", 0, 0.5, 0.2442]], "relaxed_in": "r²SCAN", "starting_structure": "a calculated one from the Open Quantum Materials Database"}, "ground_state": {"method": "r²SCAN", "program": "our DFT code", "energy_above_hull_meV_per_atom": 0, "magnetic_order": "none"}, "run_times": {"this_property": ["Our DFT code, r²SCAN single point with density of states, 2 runs (6 atoms, 180 k-points, 1,960-point k-mesh for the density of states): 17 s each on 4 vCPUs.", "Of these, the runs added for the analysis of the shells (methods run: r²SCAN) used 68 vCPU-seconds.", "Of these, the runs added for the analysis of the band edges (methods run: r²SCAN) used 68 vCPU-seconds.", "A calculation may also rest on runs that weren't added for it."]}}